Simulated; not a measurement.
{"formula": "CaLa2Te3", "space_group": "Immm", "property": "band gap", "method": {"name": "HSE06, without phonons or spin–orbit coupling", "program": "dft", "known_error": "In our tests HSE06 closed several narrow gaps, of up to 0.3 eV, and an optical one of 0.75 eV. A zero can also be false where the real crystal has a lower symmetry."}, "notes": ["The calculation keeps the crystal's symmetry, so it could miss a gap that needs orbitals or charges to order, or atoms to pair."], "caution": "The crystal's structure or ground state is in some doubt; see the notes after the results.", "structure": {"cell": {"a": 4.502, "b": 6.429, "c": 13.713}, "sites": [["Ca", "2a", 0, 0, 0], ["La", "4i", 0, 0, 0.332], ["Te", "2d", 0.5, 0, 0.5], ["Te", "4j", 0.5, 0, 0.1596]], "relaxed_in": "r²SCAN+rVV10", "starting_structure": "a calculated one from the Alexandria database"}, "values": {"band_gap_eV": 0.0, "band_gap_with_spin_orbit_eV": null}, "ground_state": {"method": "r²SCAN+rVV10", "program": "dft", "energy_above_hull_meV_per_atom": 31, "band_gap_eV": 0.0, "band_gap_with_spin_orbit_eV": 0.0, "magnetic_order": "none"}, "notes_on_the_results": {"notes": ["HSE06 with spin–orbit coupling wasn't run, since so plain a metal would have no gap with it either.", "The remaining notes are on the crystal's structure and ground state.", "Another structure of this formula, one from OQMD in space group P-3m1, lies 15 meV per atom below the crystal."]}, "run_times": {"this_property": ["HSE06 single point with band energies (6 atoms, 72 k-points, bands at 7 k-points): 20 s on 16 vCPUs (AMD EPYC)."]}}